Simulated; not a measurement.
{"material": "amorphous Ti₁₉Nb₁₁Te₇₀ oxide", "family": "optical oxide films and glasses", "design": {"base": "Te", "second": "Ti", "second_percent": 19, "third": "Nb", "third_percent": 11, "fourth": null, "fourth_percent": 0}, "nominal_atomic_percent": {"Nb": 3.6, "O": 67.27, "Te": 22.91, "Ti": 6.22}, "method": "One cell of this glass, which learned potentials quenched from the melt and DFT then relaxed. One cell's values scatter about the glass's. Springs kept the hot anions from pairing. So fast a quench leaves more disorder than a real glass has, and the composition may really crystallise or unmix. VASP then calculated the cells in r²SCAN+rVV10 at one k-point, without spin. A cell counts as relaxed if no force is over 0.15 eV/Å. A learned potential proposes how the ions follow a strain or a field, and directions in which it slides are pinned. That can leave one cell's modulus a fifth too high. The moduli are Voigt's averages, an upper bound. Neighbours are counted within 1.32 times the cation's usual distance to its three nearest anions, and their means are over the cations. The mean bond length averages each kind of bond's median. The formation energy is from the elements' crystals and molecules, whose runs had their own cutoff and k-meshes, with no correction. The electrons' responses are plain r²SCAN's. The spectrum is of independent electrons on a finer mesh, with the empty bands raised by HSE06's shift. Tauc's line is fitted where α is 30,000 to 200,000 per cm, and no gap is given where it ends well below the cells' lowest transitions. The index is at 633 nm, from ε∞ in a finite field, with that spectrum's dispersion.", "check_against_measurements": {"summary": "Against measurements on dense films and bulk glasses of oxides and oxynitrides, this method's mean error, and its root-mean-square error in a change, were: density 1% low and 5% (45 cases); Young's modulus 18% low and 21% (29 cases); index 1% high and 3% (34 cases); dielectric constant κ 3% low and 37% (76 cases); Tauc gap 13% low and 23% (31 cases, and 1 with no value). Over amorphous materials of all sorts, they were 1% high and 2% for 50 bond lengths, and 1% high and 13% for 53 coordination numbers. No formation energy or thermal conductivity was compared.", "properties": {"density": {"bar": "met", "least_change_taken_as_resolved": "12%"}, "Young's modulus": {"bar": "missed, with an error in a change of 21% (23% among films), against a bar of 11% and 64% for predicting no change", "least_change_taken_as_resolved": "26%"}, "refractive index": {"bar": "missed, with an error in a change of 4.1% among films, against a bar of 3.5% and 19% for predicting no change", "least_change_taken_as_resolved": "7%"}, "dielectric constant κ": {"bar": "missed, with an error in a change of 37% (45% among films), against a bar of 15% and 90% for predicting no change", "least_change_taken_as_resolved": "57%"}, "Tauc gap": {"bar": "missed, with an error in a change of 23%, against a bar of 9% and 39% for predicting no change", "least_change_taken_as_resolved": "26%"}, "mean bond length": {"bar": "missed, with an error in a change of 2.7% among films, against a bar of 2% and 22% for predicting no change", "least_change_taken_as_resolved": "4%"}, "mean coordination number": {"bar": "missed, with an error in a change of 13% (15% among films), against a bar of 10% and 69% for predicting no change", "least_change_taken_as_resolved": "17%"}}}, "atoms_in_the_cell": {"Nb": 4, "O": 68, "Te": 23, "Ti": 6}, "density_g_per_cm3": 5.248, "youngs_modulus_gpa": 58.935, "mean_coordination": 4.424, "mean_bond_length_angstrom": 1.955, "formation_energy_ev_per_atom": -1.725, "static_dielectric_constant": 27.927, "refractive_index": 2.253, "tauc_gap_ev": 3.404, "bulk_modulus_gpa": 40.97, "shear_modulus_gpa": 23.382, "electronic_dielectric_constant": 4.77, "hse06_gap_between_levels_at_gamma_ev": 3.617, "failures": [], "structure_from_the_learned_potential": {"cubic_cell_side_angstrom": 11.32, "positions_angstrom": {"Nb": [[5.68, 1.624, 7.957], [1.224, 0.377, 2.86], [9.875, 9.736, 1.633], [5.33, 6.943, 10.17]], "O": [[4.786, 1.726, 2.209], [9.608, 9.824, 3.595], [6.222, 3.55, 3.531], [7.884, 4.617, 10.808], [9.635, 8.418, 9.495], [0.944, 5.933, 8.572], [1.909, 11.203, 7.303], [4.776, 5.094, 6.296], [4.346, 10.941, 4.366], [6.187, 8.817, 5.165], [11.204, 2.582, 5.833], [9.511, 5.767, 8.816], [8.97, 2.72, 3.832], [3.88, 6.544, 11.263], [10.934, 8.305, 0.467], [3.168, 8.783, 0.845], [7.863, 5.585, 1.988], [9.559, 2.293, 0.155], [3.133, 7.946, 3.885], [2.868, 11.18, 2.02], [7.079, 0.802, 3.325], [1.545, 11.192, 4.592], [6.965, 5.628, 4.921], [5.948, 7.187, 0.903], [11.004, 5.61, 1.601], [5.488, 4.187, 0.812], [6.399, 9.273, 7.719], [0.133, 9.404, 6.093], [2.046, 8.503, 8.493], [9.199, 0.559, 5.2], [10.509, 6.982, 6.105], [8.848, 11.244, 1.671], [8.88, 7.261, 4.339], [10.867, 1.247, 2.926], [2.484, 10.932, 10.618], [0.89, 1.788, 0.205], [4.99, 6.181, 3.132], [5.529, 5.199, 9.369], [4.443, 7.351, 8.416], [3.614, 4.024, 4.126], [1.821, 7.181, 6.218], [6.576, 2.448, 6.659], [8.789, 9.235, 6.262], [4.62, 0.396, 6.936], [1.697, 4.278, 0.709], [2.063, 2.275, 2.656], [0.37, 10.236, 2.035], [9.013, 3.006, 8.806], [0.297, 8.02, 3.797], [8.446, 8.328, 1.443], [5.48, 0.187, 9.536], [5.117, 8.832, 2.612], [1.765, 3.605, 9.337], [7.329, 7.148, 9.811], [9.482, 4.704, 5.693], [11.202, 1.786, 9.107], [10.245, 10.679, 11.057], [6.506, 2.599, 9.54], [2.892, 1.883, 5.506], [10.884, 4.419, 10.59], [10.668, 10.555, 8.473], [3.591, 9.309, 6.185], [5.396, 8.97, 10.198], [4.177, 2.889, 8.044], [2.1, 4.253, 6.565], [3.524, 2.199, 11.262], [7.459, 0.205, 7.917], [2.278, 6.555, 2.081]], "Te": [[3.768, 9.136, 8.107], [8.46, 6.279, 5.944], [7.223, 3.912, 1.299], [11.182, 3.338, 0.922], [11.242, 9.375, 10.131], [9.08, 6.751, 10.392], [5.611, 1.738, 3.954], [7.104, 7.363, 2.443], [1.65, 6.836, 4.265], [1.139, 6.189, 0.596], [9.472, 1.388, 9.805], [6.808, 10.181, 9.428], [7.229, 10.262, 6.184], [2.076, 1.704, 9.999], [3.838, 10.522, 0.556], [0.066, 11.168, 6.823], [7.334, 4.202, 8.989], [3.563, 3.186, 1.629], [3.634, 4.7, 7.733], [1.93, 3.362, 4.847], [11.316, 4.219, 8.694], [9.331, 2.696, 5.724], [0.46, 7.566, 7.519]], "Ti": [[5.321, 5.004, 4.447], [10.111, 8.618, 4.866], [3.166, 0.071, 5.83], [4.594, 9.146, 4.395], [9.063, 0.859, 3.422], [4.082, 7.416, 1.78]]}}, "structure_relaxed_by_dft": {"cubic_cell_side_angstrom": 11.399, "positions_angstrom": {"Nb": [[5.737, 1.659, 7.934], [1.227, 0.458, 2.818], [9.9, 9.72, 1.646], [5.417, 7.042, 10.193]], "O": [[4.807, 1.776, 2.167], [9.479, 9.202, 3.424], [6.223, 3.663, 3.47], [7.928, 4.659, 10.905], [9.694, 8.492, 9.605], [0.967, 6.017, 8.663], [1.854, 11.219, 7.24], [4.656, 5.356, 6.349], [4.309, 10.965, 4.361], [6.251, 8.88, 5.179], [11.368, 2.57, 5.786], [9.686, 5.852, 8.965], [9.099, 2.934, 3.922], [3.952, 6.68, 11.268], [10.996, 8.481, 0.467], [3.227, 8.856, 0.925], [7.872, 5.695, 2.005], [9.58, 2.217, 0.177], [3.096, 8.125, 3.925], [2.769, 11.252, 1.941], [7.156, 1.034, 3.26], [1.509, 0.019, 4.561], [7.043, 5.339, 5.249], [5.972, 7.201, 0.924], [11.199, 5.881, 1.923], [5.514, 4.306, 0.788], [6.513, 9.336, 7.735], [0.118, 9.396, 6.053], [2.093, 8.546, 8.514], [9.482, 0.422, 4.739], [10.59, 6.94, 6.249], [8.938, 11.28, 1.767], [8.901, 7.004, 4.533], [10.989, 1.589, 2.545], [2.495, 10.89, 10.626], [0.848, 1.788, 0.298], [5.115, 6.337, 3.32], [5.614, 5.27, 9.385], [4.513, 7.448, 8.457], [3.748, 4.006, 4.242], [1.844, 7.181, 6.289], [6.648, 2.414, 6.607], [8.868, 9.275, 6.221], [4.602, 0.442, 6.948], [1.632, 4.199, 0.952], [2.166, 2.302, 2.742], [0.173, 10.407, 2.27], [9.106, 3.031, 8.958], [0.333, 7.931, 3.896], [8.363, 8.406, 1.122], [5.512, 0.188, 9.511], [5.226, 8.864, 2.631], [1.752, 3.678, 9.514], [7.439, 7.157, 9.883], [9.536, 4.58, 6.177], [11.303, 1.743, 9.272], [10.321, 10.812, 11.091], [6.536, 2.641, 9.528], [2.937, 1.904, 5.577], [10.986, 4.478, 10.771], [10.742, 10.604, 8.457], [3.654, 9.381, 6.245], [5.519, 9.043, 10.241], [4.275, 3.003, 8.005], [2.142, 4.247, 6.672], [3.421, 2.243, 11.386], [7.472, 0.225, 7.916], [2.507, 6.478, 2.112]], "Te": [[3.791, 9.207, 8.15], [8.472, 6.167, 6.167], [7.216, 4.028, 1.339], [11.102, 3.164, 1.069], [11.298, 9.492, 10.183], [9.169, 6.864, 10.54], [5.637, 1.875, 3.885], [7.186, 7.524, 2.368], [1.769, 6.863, 4.336], [1.171, 6.093, 0.759], [9.548, 1.367, 9.864], [6.877, 10.312, 9.417], [7.288, 10.253, 6.159], [1.951, 1.853, 10.075], [3.807, 10.604, 0.495], [0.022, 11.143, 6.774], [7.387, 4.254, 9.108], [3.524, 3.237, 1.634], [3.643, 4.786, 7.815], [2.025, 3.4, 4.94], [11.275, 4.416, 8.88], [9.51, 2.666, 5.76], [0.495, 7.624, 7.575]], "Ti": [[5.348, 5.09, 4.566], [10.158, 8.409, 4.909], [3.186, 0.073, 5.844], [4.627, 9.195, 4.383], [9.104, 1.125, 3.224], [4.151, 7.46, 1.731]]}}, "run_times": ["melt and quench on the learned potential PET-MAD-S 1.6 (with VASP's single points, to correct its pressure), 6 runs (97 to 101 atoms): 6,287 to 6,856 s each on 4 vCPUs (AMD EPYC).", "r²SCAN+rVV10 relaxation in VASP, 6 runs (97 to 101 atoms): 455 to 1,359 s each on 16 vCPUs (AMD EPYC, Intel Xeon).", "r²SCAN response to a field in VASP, 4 runs (97 to 101 atoms): 1,001 to 2,672 s each on 16 vCPUs (AMD EPYC, Intel Xeon).", "r²SCAN+rVV10 force constants in VASP, 4 runs (97 to 101 atoms): 464 to 1,013 s each on 16 vCPUs (AMD EPYC).", "r²SCAN+rVV10 elastic constants in VASP, 6 runs (97 to 101 atoms): 994 to 1,680 s each on 16 vCPUs (AMD EPYC, Intel Xeon).", "HSE06 levels in VASP, 4 runs (97 to 101 atoms): 161 to 318 s each on 16 vCPUs (AMD EPYC, Intel Xeon).", "r²SCAN optical spectrum in VASP, 4 runs (97 to 101 atoms): 341 to 917 s each on 16 vCPUs (AMD EPYC, Intel Xeon)."]}